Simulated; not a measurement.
{"formula": "BaB6", "space_group": "Pm-3m", "property": "the band gap in LAK, TASK, mTASK or HLE17, semilocal stand-ins for a hybrid", "method": {"name": "a meta-GGA made for gaps, starting from the crystal as relaxed in r²SCAN", "program": "VASP 6.6.1", "settings": {"functional": "mTASK"}, "run_in": "mTASK", "in_general": "Each meta-GGA is self-consistent on the ground state's structure and magnetic order, without spin–orbit coupling. In our tests against measured gaps, mean errors for s–p semiconductors and wide-gap insulators were: TASK +0.1 and −0.5 eV, mTASK +0.4 and +0.5, LAK −0.2 and −2.4, HLE17 −0.3 and −1.7, and r²SCAN −0.6 and −2.5. All were low for oxides with empty d shells, and TASK averaged −0.7 in oxides and fluorides. VASP gives the levels, and our own scripts find the band edges. Any check in GPAW calls Libxc through a wrapper of our own for LAK and HLE17, and makes some of its PAW files afresh."}, "structure": {"cell": {"a": 4.268}, "sites": [["Ba", "1a", 0, 0, 0], ["B", "6f", 0.2058, 0.5, 0.5]], "relaxed_in": "r²SCAN", "starting_structure": "a measured one from the Crystallography Open Database"}, "values": {"band_gap_in_mTASK_in_eV": 0.32, "excess_of_the_least_direct_gap_over_the_band_gap_in_mTASK_in_eV": 0}, "notes_on_the_results": {"notes": ["Band gap in mTASK, by VASP, on the structure that r²SCAN gave: 0.32 eV, direct, at X.", "Band gap in r²SCAN itself, by our DFT code in the ground state: none, or under 0.05 eV, as the valence and conduction bands touch or nearly do. Both edges are at X. The bands cross or nearly do, for instance at X."]}, "run_times": {"this_calculation": ["VASP, mTASK ground state and band-edge search (7 atoms, 256 k-points): 34 s on 16 vCPUs (Intel Xeon)."]}}